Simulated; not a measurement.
{"formula": "MnCoAl2", "space_group": "P4/mmm", "property": "orbital make-up of the electronic states", "method": {"name": "r²SCAN, with Löwdin's projections of the states", "program": "our DFT code", "known_error": "In our tests on 61 crystals, our DFT code and VASP agreed within 0.05 eV on a centre and 1 point on a share nine times in ten, but another choice of orbitals often changes a share by 10 to 60% of itself, and typically moves a centre by 0.1 eV, or by 0.3 for an early metal's d and 0.7 for a metal's p."}, "notes": ["Our DFT code projects the states on free atoms' orbitals, made orthogonal by Löwdin's method, and our own script averages over energy, so counts and shares are approximate.", "A shell's centre is the mean energy of the middle 80% of its filled states, over all its element's atoms, and its marks are the means around their 10% and 90% points. Its count includes its share of the bonds, so a formally empty shell has one too.", "Energies are from the Fermi level, and states are counted down to −12 eV, or −17 for Al 3p. A shell may have gaps between its marks, so its centre is a mean and needn't be a level. Weight in a distant band can pull a mark far out, and the centre too.", "Densities of states are of both spins, and are converged to about 5%, except beside narrow peaks and in dips. Those at the Fermi level are averaged over about 0.1 eV, so beside a steep edge they take in its tail.", "The rest of the states lies in shells that aren't named, such as most elements' outer s, or in no orbital, as between the atoms. Most metals' empty p shells aren't projected on, so their neighbours' counts and shares take in part of that weight.", "The remaining notes are on the crystal's structure and ground state.", "r²SCAN puts the magnetic metals Cr, Fe and Co too low in energy beside many of their compounds, so one that has been made can seem unstable, most of all where that element is among its competing phases.", "r²SCAN can give a metal moments that are too large, or that the real one lacks, and can choose the wrong order."], "caution": "The crystal's structure or ground state is in some doubt; see the notes after the results.", "structure": {"cell": {"a": 4.021, "c": 3.092}, "sites": [["Mn", "1a", 0, 0, 0], ["Co", "1c", 0.5, 0.5, 0], ["Al", "2e", 0, 0.5, 0.5]], "relaxed_in": "r²SCAN", "starting_structure": "a calculated one from the Alexandria database"}, "values": {"filled_shells": {"Mn 3d": {"electrons_per_atom": 5.9, "centre_eV": -2.67, "lower_mark_eV": -4.6, "upper_mark_eV": -0.9}, "Co 3d": {"electrons_per_atom": 8.0, "centre_eV": -2.05, "lower_mark_eV": -3.9, "upper_mark_eV": -0.9}, "Al 3p": {"electrons_per_atom": 2.4, "centre_eV": -4.14, "lower_mark_eV": -8.0, "upper_mark_eV": -1.3}}, "states_at_the_fermi_level_per_eV_per_atom": 0.34, "mean_states_per_eV_per_atom_in_ranges_from_the_fermi_level": {"−1.5 to 0 eV": 0.78, "−0.3 to 0 eV": 0.35, "0 to 0.3 eV": 0.37, "0 to 1.5 eV": 0.61}, "shares_at_the_fermi_level_percent": {"Mn 3d": 48, "Co 3d": 25, "Al 3p": 17, "the rest": 10}, "states_at_the_fermi_level_per_eV_per_atom_of_its_element": {"Mn 3d": 0.66, "Co 3d": 0.35, "Al 3p": 0.11}}, "ground_state": {"method": "r²SCAN", "program": "our DFT code", "energy_above_hull_meV_per_atom": 58, "magnetic_order": "ferrimagnetic"}, "notes_on_the_results": {"notes": ["Within 1.5 eV of the Fermi level the density of states, per eV and atom and averaged over about 0.1 eV, is highest (1.45) at the lower end of that range. Within 1.5 eV of the Fermi level it is lowest (0.34) at the Fermi level.", "The remaining notes are on the crystal's structure and ground state.", "Another structure of this formula, one from the Materials Project in space group P4/mmm too but with its atoms arranged differently, lies 37 meV per atom below the crystal."]}, "run_times": {"this_property": ["Our DFT code, r²SCAN single point with density of states (4 atoms, 891 k-points, 5,376-point k-mesh for the density of states, spin-polarised): 30 s on 4 vCPUs (AMD EPYC)."]}}